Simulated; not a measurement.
{"formula": "Ba3Zn2Ga3", "space_group": "C2/m", "property": "relaxed structure and formation energy", "method": {"name": "r²SCAN", "program": "dft", "known_error": "On alloys and other crystals with few anions or none in our tests, it missed measured formation enthalpies by 0.05 eV per atom and volumes by 1.5% on average. Its competing phases and elements may have used any of our builds. Put on one zero, their energies agreed within 0.13 meV per atom in nine of ten, but about one magnetic run in fifty ended in another state."}, "notes": ["A learned potential took the relaxation's first steps, and DFT finished it. No distortion of lower symmetry was looked for, except any that an order of spins or orbitals brings, so the crystal may be unstable against one.", "The hull is built from a list of measured and predicted phases of these elements, in the same method. Most of those were relaxed by a learned potential and then loosely by DFT, which in a few left the potential's cell as it was.", "The states at the Fermi level are averaged over about 0.1 eV.", "A label such as Ba1 counts that element's sites, in the structure's order.", "The formation energy is relative to bcc Ba, hcp Zn and α-Ga.", "Our list of phases has no other structure of this formula, so none was compared."], "values": {"formation_energy_eV_per_atom": -0.351, "energy_above_hull_meV_per_atom": 83, "cohesive_energy_eV_per_atom": 2.55, "band_gap_eV": 0.0, "states_at_fermi_level_per_eV_per_atom": 0.52, "unenhanced_sommerfeld_coefficient_mJ_per_K2_per_mol_of_atoms": 1.22, "density_g_per_cm3": 5.22, "volume_Å3_per_atom": 29.93, "magnetic_order": "none", "dimensions_of_bonding": 3, "is_polar": false, "nearest_neighbours_Å": {"Zn–Ga": 2.55, "Ba–Zn": 3.33, "Ba–Ga": 3.46}, "neighbours": {"Ba1": "8 Ga (4 at 3.52 and 4 at 3.69 Å) and 4 Ba (2 at 4.02 and 2 at 4.10 Å)", "Ba2": "4 Zn (1 at 3.33, 1 at 3.35 and 2 at 3.77 Å), 6 Ga (2 at 3.46, 2 at 3.62 and 2 at 3.76 Å) and 4 Ba (1 at 4.02, 1 at 4.10 and 2 at 4.27 Å) [1 more Ga at 4.23 Å]", "Zn": "3 Ga (2 at 2.55 and 1 at 2.61 Å), 2 Zn at 2.56 Å and 4 Ba (1 at 3.33, 1 at 3.35 and 2 at 3.77 Å)", "Ga1": "8 Ba (4 at 3.46 and 4 at 3.69 Å)", "Ga2": "3 Zn (2 at 2.55 and 1 at 2.61 Å) and 6 Ba (2 at 3.52, 2 at 3.62 and 2 at 3.76 Å)"}, "lowest_mixture_of_other_formulas": [{"formula": "Ba5Ga6", "space_group": "P6_3/mcm", "share_of_atoms": 0.614, "formation_energy_eV_per_atom": -0.515, "structure_is_from": "the Materials Project"}, {"formula": "BaZn5", "space_group": "Cmcm", "share_of_atoms": 0.3, "formation_energy_eV_per_atom": -0.26, "structure_is_from": "the Materials Project"}, {"formula": "Ba8Ga7", "space_group": "P2_13", "share_of_atoms": 0.086, "formation_energy_eV_per_atom": -0.468, "structure_is_from": "the Materials Project"}], "energy_above_that_mixture_meV_per_atom": 83}, "structure": {"cell": {"a": 18.792, "b": 4.267, "c": 6.017, "beta": 97.12}, "sites": [["Ba", "2a", 0, 0, 0], ["Ba", "4i", 0.1462, 0, 0.5482], ["Zn", "4i", 0.2243, 0, 0.0771], ["Ga", "2d", 0, 0.5, 0.5], ["Ga", "4i", 0.3501, 0, 0.9353]], "relaxed_in": "r²SCAN", "before_relaxation": {"source": "a calculated one from the Alexandria database", "space_group": "C2/m", "cell": {"a": 19.007, "b": 4.293, "c": 6.051, "beta": 97.61}, "sites": [["Ba", "2a", 0, 0, 0], ["Ba", "4i", 0.1472, 0, 0.5525], ["Zn", "4i", 0.2275, 0, 0.0879], ["Ga", "2d", 0, 0.5, 0.5], ["Ga", "4i", 0.3523, 0, 0.9333]]}}, "notes_on_the_results": {"notes": ["No lower state came from starting with parallel or opposed spins."]}, "run_times": {"relaxation_and_ground_state": ["The learned potential PET-MAD, first guess at the structure, which DFT may not use (8 atoms): 14 s on 4 vCPUs (AMD EPYC).", "r²SCAN single point, 7 runs (8 atoms): from 14 s (162 k-points, light settings) to 52 s (48 k-points, spin-polarised) on 4 vCPUs (Intel Xeon), summing to 3.4 min.", "r²SCAN single point, 5 runs: from 9 s (8 atoms, 384 k-points) to 45 s (16 atoms, 80 k-points, spin-polarised, light settings) on 16 vCPUs (Intel Xeon), summing to 2.0 min.", "r²SCAN relaxation, 2 runs (8 atoms): 19 s (384 k-points, 5 steps) and 20 s (196 k-points, 6 steps) on 16 vCPUs (Intel Xeon).", "r²SCAN single point with band energies (8 atoms, 200 k-points, bands at 276 k-points): 14 s on 16 vCPUs (Intel Xeon).", "Together these used 60 vCPU-minutes."]}}